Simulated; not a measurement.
{"formula": "Cd4Al6O12Te", "space_group": "I-43m", "property": "refractive index and optical absorption", "method": {"name": "r²SCAN by independent particles, moved to HSE06's gap, without excitons, local fields, phonons or spin–orbit coupling", "program": "dft", "known_error": "In our tests on 54 crystals with direct gaps over 1.2 eV, it missed the refractive index measured below the gap by 3% on average, while Abbe numbers were about a quarter too high, and absorption near the edge was often only half the measured."}, "notes": ["The onsets share the error of HSE06's gap. In our tests on 150 semiconductors to which it gave 1 to 4 eV, HSE06 missed the measured gap by 0.3 eV on average, and was up to about 1 eV too narrow in ionic ones.", "The remaining notes are on the crystal's structure and ground state.", "The gap in r²SCAN is typically 20 to 30% too narrow, by our tests.", "With spin–orbit coupling a gap in r²SCAN is usually too narrow, so it needn't be nearer the real one than the gap without."], "caution": "Some of these results are doubtful; see the notes after them.", "values": {"refractive_index_at_long_wavelengths": 1.8, "electronic_permittivity": 3.23, "refractive_index_at_589_nm": 1.84, "abbe_number": 24, "onset_of_direct_absorption_at_1_per_μm_eV": 3.9, "onset_above_band_gap_eV": 0.03, "onset_of_direct_absorption_at_10_per_μm_eV": 4.54, "direct_absorption_at_589_nm_per_μm": 0, "efficiency_of_an_ideal_solar_cell_0.5_μm_thick_by_direct_absorption_percent": 0.1}, "structure": {"cell": {"a": 8.977}, "sites": [["Cd", "8c", 0.1799, 0.1799, 0.1799], ["Al", "12d", 0.25, 0.5, 0], ["O", "24g", 0.1436, 0.1436, 0.4207], ["Te", "2a", 0, 0, 0]], "relaxed_in": "r²SCAN", "starting_structure": "a calculated one from the Materials Project"}, "ground_state": {"method": "r²SCAN", "program": "dft", "energy_above_hull_meV_per_atom": 0, "magnetic_order": "none"}, "notes_on_the_results": {"notes": ["Every transition is moved up by 0.75 eV, which makes the least direct gap 3.89 eV, as in HSE06. The band gap in HSE06 is 3.87 eV, and without phonons nothing is absorbed between the two.", "The transition across r²SCAN's least direct gap, at Γ, is allowed: its Kane energy 2|p|²/m is 4.66 eV, as a mean over polarisations. That is summed over the 3 transitions within about 0.03 eV of the lowest.", "Up to 11 eV, the mean ε₂, smoothed, has peaks of 2.2 at 5.3 eV, 4.7 at 6.2 eV, 3.6 at 7.4 eV and 2.0 at 8.8 eV.", "Spin–orbit coupling, which is left out, narrows the least direct gap by 0.16 eV, and may move the onsets by as much."]}, "run_times": {"this_property": ["HSE06 single point with band energies (23 atoms, 3×3×3 k-mesh, bands at 4 k-points): 52 s on 16 vCPUs (AMD EPYC).", "r²SCAN single point with independent-particle optics, 2 runs (23 atoms, 4×4×4 k-mesh): 18 s (1 k-point for the optics, 38 empty bands) and 3.7 min (75 empty bands) on 4 vCPUs (AMD EPYC).", "Together these used 30 vCPU-minutes."]}}